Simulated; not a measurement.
{"formula": "C17H16HgO2S2", "space_group": "P2_1", "property": "electric field gradients and quadrupole couplings", "method": {"name": "r²SCAN+rVV10", "program": "dft", "known_error": "These runs use's own PAW data, which differ from the ground state's."}, "notes": ["The gradients are for atoms at rest. Vzz is the tensor's principal value of largest size. A coupling is the size of eQVzz/h, for the isotope's tabulated quadrupole moment Q (Stone, IAEA, INDC(NDS)-0833, 2021). A site's number counts its element's sites in the structure's order.", "Spin–orbit coupling is left out, which can move the gradients at and beside Hg. In our tests it moved some heavy elements' by next to nothing, and Bi's in Bi₂Se₃ by over half.", "We haven't compared a gradient at Hg with measurement, so the known error doesn't cover it.", "Our tests had no ²H. Where water or a CH₃, NH₃ or NH₄ group turns, a measured coupling is an average, and can be far smaller.", "The remaining notes are on the crystal's structure and ground state.", "In a crystal of molecules, the gap in r²SCAN+rVV10 was typically 35 to 45% narrower than by G₀W₀ in our tests."], "caution": "Some of these results are doubtful; see the notes after them.", "structure": {"cell": {"a": 11.492, "b": 5.239, "c": 12.836, "beta": 93.74}, "sites": [["Hg", "2a", 0.0108, 0.0083, 0.1292], ["H", "2a", -0.0139, 0.1784, 0.6742], ["H", "2a", 0.0778, 0.1835, 0.5061], ["H", "2a", 0.1271, 0.2823, 0.2975], ["H", "2a", 0.1749, 0.8568, 0.7687], ["H", "2a", 0.2222, 0.5195, 0.4698], ["H", "2a", 0.2118, 0.9251, 0.4037], ["H", "2a", 0.2629, 0.4275, 0.9353], ["H", "2a", 0.2687, 0.8578, 0.6009], ["H", "2a", 0.275, 0.2544, 0.817], ["H", "2a", 0.3894, 0.7308, 0.1212], ["H", "2a", 0.3966, 0.4309, 0.8736], ["H", "2a", 0.403, 0.3569, 0.5609], ["H", "2a", 0.4597, 0.4112, 0.1738], ["H", "2a", 0.4463, 0.0303, 0.552], ["H", "2a", 0.435, 0.1732, 0.6765], ["H", "2a", 0.4543, 0.5783, 0.7156], ["C", "2a", 0.0477, 0.3285, 0.6585], ["C", "2a", 0.0745, 0.5168, 0.7334], ["C", "2a", 0.1002, 0.3302, 0.5636], ["C", "2a", 0.1544, 0.7072, 0.7119], ["C", "2a", 0.1804, 0.5196, 0.5431], ["C", "2a", 0.2073, 0.7079, 0.6173], ["C", "2a", 0.2181, 0.2323, 0.2934], ["C", "2a", 0.2256, 0.5652, 0.1569], ["C", "2a", 0.2617, 0.9138, 0.0262], ["C", "2a", 0.2651, 0.0346, 0.3533], ["C", "2a", 0.2856, 0.3719, 0.2261], ["C", "2a", 0.2962, 0.7401, 0.1024], ["C", "2a", 0.3209, 0.315, 0.8897], ["C", "2a", 0.383, 0.9723, 0.3486], ["C", "2a", 0.4039, 0.312, 0.2252], ["C", "2a", 0.4534, 0.1172, 0.2865], ["C", "2a", 0.4581, 0.206, 0.5963], ["O", "2a", 0.1166, 0.5628, 0.1485], ["O", "2a", 0.4215, 0.77, 0.4066], ["S", "2a", 0.1232, 0.9984, 0.9773], ["S", "2a", 0.3795, 0.0498, 0.9651]], "relaxed_in": "r²SCAN+rVV10", "starting_structure": "a measured one from the Crystallography Open Database"}, "values": {"sites": {"Hg": {"Vzz_1e21_V_per_m2": -79.1, "asymmetry": 0.24, "Vzz_axis": "towards a neighbouring C", "isotope": "201Hg", "quadrupole_coupling_size_MHz": 740, "highest_NQR_line_MHz": 374}, "H1": {"Vzz_1e21_V_per_m2": 2.73, "asymmetry": 0.06, "isotope": "2H", "quadrupole_coupling_size_MHz": 0.189, "highest_NQR_line_MHz": 0.144}, "H2": {"Vzz_1e21_V_per_m2": 2.74, "asymmetry": 0.06, "isotope": "2H", "quadrupole_coupling_size_MHz": 0.189, "highest_NQR_line_MHz": 0.145}, "H3": {"Vzz_1e21_V_per_m2": 2.73, "asymmetry": 0.03, "isotope": "2H", "quadrupole_coupling_size_MHz": 0.189, "highest_NQR_line_MHz": 0.143}, "H4": {"Vzz_1e21_V_per_m2": 2.75, "asymmetry": 0.07, "isotope": "2H", "quadrupole_coupling_size_MHz": 0.19, "highest_NQR_line_MHz": 0.146}, "H5": {"Vzz_1e21_V_per_m2": 2.73, "asymmetry": 0.06, "isotope": "2H", "quadrupole_coupling_size_MHz": 0.189, "highest_NQR_line_MHz": 0.144}, "H6": {"Vzz_1e21_V_per_m2": 2.77, "asymmetry": 0.07, "isotope": "2H", "quadrupole_coupling_size_MHz": 0.191, "highest_NQR_line_MHz": 0.147}, "H7": {"Vzz_1e21_V_per_m2": 2.67, "asymmetry": 0.04, "isotope": "2H", "quadrupole_coupling_size_MHz": 0.185, "highest_NQR_line_MHz": 0.14}, "H8": {"Vzz_1e21_V_per_m2": 2.8, "asymmetry": 0.06, "isotope": "2H", "quadrupole_coupling_size_MHz": 0.193, "highest_NQR_line_MHz": 0.148}, "H9": {"Vzz_1e21_V_per_m2": 2.69, "asymmetry": 0.03, "isotope": "2H", "quadrupole_coupling_size_MHz": 0.186, "highest_NQR_line_MHz": 0.141}, "H10": {"Vzz_1e21_V_per_m2": 2.81, "asymmetry": 0.14, "isotope": "2H", "quadrupole_coupling_size_MHz": 0.194, "highest_NQR_line_MHz": 0.152}, "H11": {"Vzz_1e21_V_per_m2": 2.67, "asymmetry": 0.05, "isotope": "2H", "quadrupole_coupling_size_MHz": 0.184, "highest_NQR_line_MHz": 0.14}, "H12": {"Vzz_1e21_V_per_m2": 2.55, "asymmetry": 0.09, "isotope": "2H", "quadrupole_coupling_size_MHz": 0.176, "highest_NQR_line_MHz": 0.136}, "H13": {"Vzz_1e21_V_per_m2": 2.75, "asymmetry": 0.07, "isotope": "2H", "quadrupole_coupling_size_MHz": 0.19, "highest_NQR_line_MHz": 0.146}, "H14": {"Vzz_1e21_V_per_m2": 2.64, "asymmetry": 0.1, "isotope": "2H", "quadrupole_coupling_size_MHz": 0.182, "highest_NQR_line_MHz": 0.141}, "H15": {"Vzz_1e21_V_per_m2": 2.6, "asymmetry": 0.09, "isotope": "2H", "quadrupole_coupling_size_MHz": 0.179, "highest_NQR_line_MHz": 0.139}, "H16": {"Vzz_1e21_V_per_m2": 2.79, "asymmetry": 0.09, "isotope": "2H", "quadrupole_coupling_size_MHz": 0.193, "highest_NQR_line_MHz": 0.149}, "C1": {"Vzz_1e21_V_per_m2": 3.19, "asymmetry": 0.05}, "C2": {"Vzz_1e21_V_per_m2": 2.99, "asymmetry": 0.53}, "C3": {"Vzz_1e21_V_per_m2": 3.28, "asymmetry": 0.13}, "C4": {"Vzz_1e21_V_per_m2": 3.14, "asymmetry": 0.07}, "C5": {"Vzz_1e21_V_per_m2": 3.21, "asymmetry": 0.12}, "C6": {"Vzz_1e21_V_per_m2": 3.1, "asymmetry": 0.23}, "C7": {"Vzz_1e21_V_per_m2": 3.67, "asymmetry": 0.05}, "C8": {"Vzz_1e21_V_per_m2": 4.22, "asymmetry": 0.22}, "C9": {"Vzz_1e21_V_per_m2": -2.82, "asymmetry": 0.53}, "C10": {"Vzz_1e21_V_per_m2": 2.38, "asymmetry": 0.34}, "C11": {"Vzz_1e21_V_per_m2": 2.29, "asymmetry": 0.32}, "C12": {"Vzz_1e21_V_per_m2": 0.81, "asymmetry": 0.35}, "C13": {"Vzz_1e21_V_per_m2": 2.81, "asymmetry": 0.12}, "C14": {"Vzz_1e21_V_per_m2": -3.81, "asymmetry": 0.11}, "C15": {"Vzz_1e21_V_per_m2": 3.49, "asymmetry": 0.05}, "C16": {"Vzz_1e21_V_per_m2": 2.05, "asymmetry": 0.28}, "C17": {"Vzz_1e21_V_per_m2": 4.59, "asymmetry": 0.13}, "O1": {"Vzz_1e21_V_per_m2": -15.5, "asymmetry": 0.09, "isotope": "17O", "quadrupole_coupling_size_MHz": 9.6, "highest_NQR_line_MHz": 2.87}, "O2": {"Vzz_1e21_V_per_m2": 16.7, "asymmetry": 0.66, "isotope": "17O", "quadrupole_coupling_size_MHz": 10.4, "highest_NQR_line_MHz": 2.9}, "S1": {"Vzz_1e21_V_per_m2": 17.9, "asymmetry": 0.73, "isotope": "33S", "quadrupole_coupling_size_MHz": 30.0, "highest_NQR_line_MHz": 16.2}, "S2": {"Vzz_1e21_V_per_m2": -21.0, "asymmetry": 0.87, "isotope": "33S", "quadrupole_coupling_size_MHz": 35.2, "highest_NQR_line_MHz": 19.7}}}, "ground_state": {"method": "r²SCAN+rVV10", "program": "dft", "energy_above_hull_meV_per_atom": 212, "magnetic_order": "none"}, "notes_on_the_results": {"notes": ["Where the asymmetry is near 1, Vzz's sign and axis say little.", "The remaining notes are on the crystal's structure and ground state.", "Its volume ends 8% smaller than in the measured structure from which it began. The calculation leaves out thermal and zero-point expansion."]}, "run_times": {"this_property": ["r²SCAN+rVV10 single point with electric field gradients (76 atoms, 60 k-points): 71 s on 4 vCPUs (Intel Xeon)."]}}